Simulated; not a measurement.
{"formula": "Li2VTeO6", "space_group": "Pnn2", "property": "magnetic ground state among collinear orders", "method": {"name": "r²SCAN", "program": "dft", "known_error": "On insulators without a U in our tests, it told rightly whether a magnet has a net moment or is an antiferromagnet in 124 of 135, missed measured ordered moments by 0.4 μB on average, and gave an order to 9 of 22 that really have none. Its competing phases and elements may have used any of our builds. Put on one zero, their energies agreed within 0.13 meV per atom in nine of ten, but about one magnetic run in fifty ended in another state."}, "notes": ["The moments are spins alone, and a site's is that within a sphere whose radius is about 0.4 of its atom's shortest bond.", "The values with spin–orbit coupling rest on a further run, with no atom moved and the spins started along c. All the others leave it out."], "caution": "Some of these results are doubtful; see the notes after them.", "values": {"magnetic_order": "antiferromagnetic", "kind_of_order_is_decided_in_this_method": true, "net_moment_μB_per_formula_unit": 0.0, "site_moments_μB": {"V": [0.77, -0.77]}, "with_spin_orbit": {"sizes_of_spin_moments_μB": {"V": 0.77}}, "without_it_on_the_same_k_points": {"sizes_of_spin_moments_μB": {"V": 0.77}}, "list_of_orders": [{"order": "the ground state's order (spins opposed in all of the V–V pairs at 4.86 Å, all at 5.08 Å and half at 5.41 Å)", "energy_meV_per_magnetic_atom": -6.1}, {"order": "spins opposed in none of the V–V pairs at 4.86 Å, all at 5.08 Å and half at 5.41 Å", "energy_meV_per_magnetic_atom": -3.7}, {"order": "parallel spins", "energy_meV_per_magnetic_atom": 0}, {"order": "spins opposed in none of the V–V pairs at 4.86 Å, none at 5.08 Å and half at 5.41 Å", "energy_meV_per_magnetic_atom": 3.1}]}, "structure": {"cell": {"a": 4.862, "b": 5.075, "c": 8.238}, "sites": [["Li", "2a", 0, 0, 0], ["Li", "2b", 0, 0.5, 0.3892], ["V", "2a", 0, 0, 0.5968], ["Te", "2b", 0, 0.5, 0.7866], ["O", "4c", 0.2016, 0.3286, 0.6119], ["O", "4c", 0.201, 0.8244, 0.7734], ["O", "4c", 0.2462, 0.3513, 0.946]], "relaxed_in": "r²SCAN", "starting_structure": "a calculated one from the Open Quantum Materials Database"}, "ground_state": {"method": "r²SCAN", "program": "dft", "energy_above_hull_meV_per_atom": 51}, "notes_on_the_results": {"notes": ["By their coarse meshes of k-points, the list's energies can be several meV off.", "Another structure of this formula, one built by analogy with a form of Li₂TiTeO₆, in space group Pc, lies 12 meV per atom below the crystal.", "Spins are opposed in all of the V–V pairs at 4.86 Å and in all at 5.08 Å. The spins form (111) layers 1.6 Å apart, two up and two down.", "This is the lowest state found from nine collinear starts. The list's distances and energies, per V, are from rougher runs with fewer k-points, on the structure relaxed from parallel spins. With the full k-points, and relaxed only where that promised a gain, this state lies 6.2 meV per V below parallel spins. Relaxing this order promised next to no gain, so its structure is the one to which the parallel start relaxed. The list leaves out further states, from −0.8 up. In the list, the state at 0 is a metal.", "Without a U, the gap in r²SCAN of a compound with moments on an open d shell can be several times too narrow."]}}